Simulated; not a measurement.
{"formula": "Ba2Al2O5", "space_group": "Imma", "property": "point defect", "of": {"defect": "F on O's site", "site": ["O", "8g", 0.25, 0.0063, 0.25]}, "method": {"name": "r²SCAN supercell at one k-point, searched from several starting structures in PBEsol, corrected for its size, and set against HSE06's band edges", "program": "VASP 6.6.1, with our DFT code for the band edges and the permittivity, and pydefect 0.10.1 for the correction", "known_error": "Twenty donors' levels were 0.15 eV from measured ones on average, but the seven deeper than 0.1 eV were 0.4 off and the worst 1.4; formation energies were 0.5 eV off for Schottky and Frenkel pairs, nearly all in halides, and a like calculation of neutral oxygen vacancies was 0.8 eV off."}, "notes": ["Charges from +1 to −1 were calculated, in a supercell of 90 atoms whose images lie 11.7 Å apart. There, at one mean-value k-point, away from Γ, VASP relaxed eleven defect structures with PBEsol, and then, with r²SCAN, the best at each charge that the defect held. A relaxation stops, often at its first step in the second functional, once it is predicted to gain under 4 meV more in the first or 8 meV in the second, and that gain is counted. One that runs out of steps may have up to 50 meV left. The size correction (after Kumagai and Oba) uses a static permittivity of 20 to 25 by axis. Of two sites it is on the one that is lowest at a charge of +1, by 1.58 eV in PBEsol. Its other charges were started only there, and on another site its levels may differ.", "Only the nearest neighbours are listed, so longer bonds may be left out.", "The remaining notes are on the crystal's structure and ground state.", "The gap in r²SCAN is typically 20 to 30% too narrow, by our tests."], "caution": "Some of these results are doubtful; see the notes after them.", "values": {"stable_charges": null, "transition_levels": null, "formation_energy_with_fermi_level_at_valence_band_top_eV": null, "formation_energy_with_fermi_level_in_mid_gap_eV": null}, "structure": {"cell": {"a": 5.687, "b": 14.811, "c": 5.812}, "sites": [["Ba", "8h", 0, 0.1184, 0.5072], ["Al", "4a", 0, 0, 0], ["Al", "4e", 0, 0.25, 0.0748], ["O", "4c", 0.25, 0.25, 0.25], ["O", "8g", 0.25, 0.0063, 0.25], ["O", "8h", 0, 0.1399, 0.9576]], "relaxed_in": "r²SCAN", "starting_structure": "a guess, made by putting other elements into a known structure and scaling its cell"}, "ground_state": {"method": "r²SCAN", "program": "our DFT code", "energy_above_hull_meV_per_atom": 141, "magnetic_order": "none"}, "notes_on_the_results": {"notes": ["The perfect crystal gains by a distortion that a defect or a carrier set off in another calculation, so it is probably unstable at 0 K, and these numbers are for the undistorted form.", "The band edges are HSE06's, by our DFT code, 4.2 eV apart. Aligned by the mean electrostatic potential, HSE06's valence-band top lies 0.81 eV below r²SCAN's, and its conduction-band bottom 0.21 eV above r²SCAN's, whose gap is 3.14 eV with the supercell's settings. Unless it is said below, a deep level stays put while those edges move, so its depth changes by that edge's shift.", "The defect's levels aren't settled, since at a charge of 0 a run didn't finish or didn't settle.", "The study goes on without counting those runs of the defect, so none of the numbers below is settled. That leaves no calculated state at a charge of 0, though one there may be stable. It may lie far lower, so any formation energy below may be far too high, and any charge beyond those that were calculated is a guess. As the Fermi level rises through the gap, the defect's charge goes from +1 to 0. (+1/0) isn't settled: at a charge of 0, a state that holds its electron may be missing. It isn't known whether the defect can turn negative.", "At a charge of +1, it has 2 Al at 2.18 to 2.39 Å and 4 Ba at 2.66 to 2.74 Å, where O had 2 Al at 2.04 Å and 4 Ba at 2.65 to 2.73 Å.", "Formation energy, not settled: −0.99 eV with the Fermi level in mid-gap (−3.07 eV at the valence-band top and 1.08 eV or less at the conduction-band bottom), under the conditions of growth that favour the defect most, with chemical potentials, counted from the elements at 0 K, of −6.54 eV for F and −5.54 eV for O, in equilibrium with solid Ba₃Al₄O₉ (structure by analogy), solid Ba₄Al₂O₇ from the Materials Project, solid Ba₃AlO₄ from the Materials Project and solid Ba₃AlO₄F (structure by analogy). Where the energy is below zero, the defect would form until it had moved the Fermi level. These energies put the crystal 141 meV per atom above its competing phases of other formulas, so it is taken as level with them, which narrows the chemical potentials' range or fixes them.", "At a charge of 0 at least one starting structure didn't settle, or rearranged the whole cell, and is left out. It didn't settle on every site, so a lower one may have been missed. Not every starting structure settled in the search for a distortion that traps an electron at a charge of +1, so a lower state at a charge of 0 may have been missed. At a charge of −1 the extra electrons spread widely from each of the search's usual starting structures that settled in PBEsol, whose conduction band lies too low. So three distorted starting structures were relaxed again at a k-point where that band lies 0.48 eV higher. None gave a settled structure with those electrons localised in the gap. A DX centre isn't ruled out.", "These further numbers aren't settled. With a calculated band mass of 0.47 free-electron masses, a hydrogen-like model would bind the electron at a charge of 0 by roughly 0.012 eV.", "The remaining notes are on the crystal's structure and ground state.", "The crystal's relaxation began in space group Ima2 with 18 atoms in the primitive cell, and ended within 0.03 Å of the higher symmetry of space group Imma."]}, "run_times": {"this_property": ["Our DFT code, r²SCAN single point (18 atoms, 36 k-points): 5 s on 4 vCPUs (AMD EPYC).", "Our DFT code, HSE06 single point with band energies (18 atoms, 32 k-points, bands at 1 k-point): 53 s on 16 vCPUs (AMD EPYC).", "Our DFT code, r²SCAN single point with band energies (18 atoms, 75 k-points, bands at 4 k-points): 8 s on 4 vCPUs (AMD EPYC).", "Our DFT code, r²SCAN DFPT Γ-point phonons, permittivity and Born charges with their ground state (18 atoms, 36 k-points, further k-points of its own for the field's response): 25 s on 16 vCPUs (AMD EPYC).", "pydefect, finite-size charge corrections, 13 runs: 2 to 3 s each on 4 vCPUs, summing to 29 s.", "Its runs, timed or not, include those on the perfect crystal, and any on an element, but not those behind its hull of competing phases."]}}